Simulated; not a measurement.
{"formula": "Cs2LaGdS4", "space_group": "P-3m1", "property": "refractive index and optical absorption", "method": {"name": "r²SCAN+rVV10 by independent particles, moved to HSE06's gap, without excitons, local fields, phonons or spin–orbit coupling", "program": "dft", "known_error": "We have no test on magnets, and in our tests on 54 other crystals with direct gaps over 1.2 eV, it missed the refractive index measured below the gap by 3% on average."}, "notes": ["The onsets share the error of HSE06's gap. In our tests on 150 semiconductors to which it gave 1 to 4 eV, HSE06 missed the measured gap by 0.3 eV on average, and was up to about 1 eV too narrow in ionic ones.", "The remaining notes are on the crystal's structure and ground state.", "The gap in r²SCAN+rVV10 is typically 20 to 30% too narrow, by our tests.", "r²SCAN+rVV10 can choose the wrong magnetic order, or give one to a crystal that really has none."], "caution": "Some of these results are doubtful; see the notes after them.", "structure": {"cell": {"a": 4.204, "c": 16.055}, "sites": [["Cs", "2d", "1/3", "2/3", 0.254], ["La", "1a", 0, 0, 0], ["Gd", "1b", 0, 0, 0.5], ["S", "2d", "1/3", "2/3", 0.5896], ["S", "2d", "1/3", "2/3", 0.9022]], "relaxed_in": "r²SCAN+rVV10", "starting_structure": "a calculated one from the Open Quantum Materials Database"}, "values": {"refractive_index_at_long_wavelengths": 2.17, "electronic_permittivity": 4.71, "refractive_index_at_589_nm": 2.28, "refractive_index_at_589_nm_by_polarisation": {"across c": 2.3, "along c": 2.22}, "birefringence_at_long_wavelengths": 0.069, "birefringence_at_589_nm": 0.086, "abbe_number": 14, "onset_of_direct_absorption_at_1_per_μm_eV": 3.51, "onset_above_band_gap_eV": 0.32, "onset_of_direct_absorption_at_10_per_μm_eV": 3.71, "direct_absorption_at_589_nm_per_μm": 0, "efficiency_of_an_ideal_solar_cell_0.5_μm_thick_by_direct_absorption_percent": 1.3}, "ground_state": {"method": "r²SCAN+rVV10", "program": "dft", "energy_above_hull_meV_per_atom": 9, "magnetic_order": "antiferromagnetic"}, "notes_on_the_results": {"notes": ["Every transition is moved up by 0.56 eV, which makes the least direct gap 3.19 eV, as in HSE06. That is also its band gap.", "The transition across r²SCAN+rVV10's least direct gap is weak: its Kane energy 2|p|²/m is 0.07 eV, as a mean over polarisations (0.10 across c and 0.01 along c). That is summed over the 2 transitions within about 0.03 eV of the lowest. The first transition at that point whose mean Kane energy is 1 eV or more lies 1.17 eV higher.", "Direct absorption that is under 1 per μm, but can still matter in a thick piece, begins at the least direct gap of 3.19 eV.", "The polarisations' onsets lie close together: their spread, from where one reaches 1 per μm to where all do, is 0.07 eV.", "Up to 10 eV, the mean ε₂, smoothed by 0.1 eV, has peaks of 4.7 at 5.3 eV and 7.7 at 7.7 eV.", "Sunlight (AM1.5G) offers 1.1 mA/cm² above the band gap of 3.19 eV, of which a film 500 nm thick on a mirror, with no reflection at its front, absorbs 0.5. With only the radiative loss of a perfect absorber with that gap, a film's efficiency would be 1.3%.", "In a magnet one shift for all transitions is crude, and those within an ion's own shell, which colour many such crystals, are missing. r²SCAN+rVV10 misplaces the f levels of La and Gd, so the transitions from or to them are unreliable.", "The order of its spins splits polarisations that the given structure makes alike, so the spread of the onsets is unsure, and the birefringence may owe something to that order."]}, "run_times": {"this_property": ["HSE06 single point with band energies (16 atoms, 15 k-points, bands at 8 k-points, spin-polarised): 76 s on 16 vCPUs (Intel Xeon).", "r²SCAN+rVV10 single point with independent-particle optics (16 atoms, 144 k-points, 205 bands, k·p interpolation between the k-points, spin-polarised): 1.7 min on 16 vCPUs (Intel Xeon).", "r²SCAN+rVV10 single point with independent-particle optics (16 atoms, 144 k-points, 1 k-point for the optics, 84 empty bands, spin-polarised): 96 s on 16 vCPUs (Intel Xeon).", "Together these used 74 vCPU-minutes."]}}